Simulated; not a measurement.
{"formula": "CdGaON", "space_group": "Pca2_1", "property": "point defect", "of": {"defect": "Ga vacancy"}, "method": {"name": "r²SCAN supercell at one k-point, searched from several starting structures in PBEsol, corrected for its size, and set against HSE06's band edges", "program": "VASP 6.6.1, with our DFT code for the band edges and the permittivity, and pydefect 0.10.1 for the correction"}, "notes": ["Charges from +3 to −3 were calculated, in a supercell of 64 atoms whose images lie 10.5 Å apart. There, at one mean-value k-point, away from Γ, VASP relaxed 52 defect structures with PBEsol, and then, with r²SCAN, the best at each charge that the defect held. A relaxation stops, often at its first step in the second functional, once it is predicted to gain under 4 meV more in the first or 8 meV in the second, and that gain is counted. One that runs out of steps may have up to 50 meV left. The size correction (after Kumagai and Oba) uses a static permittivity of 10.1 to 12.8 by axis.", "At a charge of −1 or above, the vacancy's holes can bond the anions around it in many ways. So further starting structures brought those anions together, or moved one towards the empty site. The most promising new structures, if any, were also relaxed in r²SCAN, and count where it finds them clearly lower. A still lower one isn't ruled out.", "Only the nearest neighbours are listed, so longer bonds may be left out.", "The remaining notes are on the crystal's structure and ground state.", "The gap of an oxide of Zn, Cd, In or tetravalent Sn in r²SCAN is often half the real one."], "caution": "Some of these results are doubtful; see the notes after them.", "values": {"host_band_gap_eV": 1.65, "stable_charges": [3, 1, 0], "transition_levels": [{"charges": "+3/+1", "above_valence_band_eV": 1.07, "below_conduction_band_eV": 0.58}, {"charges": "+1/0", "above_valence_band_eV": 1.63, "below_conduction_band_eV": 0.02, "kind": "shallow donor"}], "formation_energy_with_fermi_level_at_valence_band_top_eV": {"+3": 1.55, "+2": 2.75, "+1": 3.69, "0": 5.33}, "formation_energy_with_fermi_level_in_mid_gap_eV": 4.02, "growth_for_these_energies": {"chemical_potentials_from_elements_at_0_K_eV": {"Ga": -1.31}, "in_equilibrium_with": ["the phases into which the crystal would decompose, in its place", "solid GaN from the Materials Project"]}, "capture_of_a_carrier": {"charge_before": 1, "captures": "hole", "zero_phonon_line_eV": 0.94, "relaxation_energy_eV": 0.52, "mean_phonon_energy_meV": 38, "huang_rhys_factor": 13.5, "classical_barrier_to_nonradiative_capture_eV": 0.08, "emission_peak_if_radiative_eV": 0.42, "emission_width_at_300_K_eV": 0.42}}, "structure": {"cell": {"a": 5.803, "b": 6.92, "c": 5.347}, "sites": [["Cd", "4a", 0.0711, 0.1448, 0], ["Ga", "4a", 0.0909, 0.6051, 0.0097], ["O", "4a", 0.0479, 0.1516, 0.4268], ["N", "4a", 0.1042, 0.5937, 0.3694]], "relaxed_in": "r²SCAN", "starting_structure": "a calculated one from the Open Quantum Materials Database"}, "ground_state": {"method": "r²SCAN", "program": "our DFT code", "energy_above_hull_meV_per_atom": 51, "magnetic_order": "none"}, "notes_on_the_results": {"notes": ["Aligned by the mean electrostatic potential, HSE06's valence-band top lies 0.55 eV below r²SCAN's, and its conduction-band bottom 0.23 eV above r²SCAN's, whose gap is 0.87 eV with the supercell's settings. Unless it is said below, a deep level stays put while those edges move, so its depth changes by that edge's shift.", "The level (+3/+1) takes more than one electron at once (negative U), and there the charge +2 lies 0.14 eV higher. The level (+1/0) is shallow: no deeper state of its electron was found by a search that began in PBEsol, and a hydrogen-like model with a calculated band mass of 0.16 free-electron masses binds it by roughly 0.017 eV.", "At a charge of +1, one N atom nearby moves 2.1 Å, into the empty site, and then has 2 N at 1.29 to 1.34 Å. At a charge of +3, one N atom nearby moves 2.0 Å, into the empty site, and then has 2 N at 1.29 to 1.32 Å.", "By these energies the crystal can't form from N₂ and O₂ at 1000 K and 1 bar (−1.03 eV for N and −1.10 eV for O), so, of the growths that its competing phases allow, the one that needs the least of those gases is taken, whether or not it is the best. These energies put the crystal 48 meV per atom above its competing phases of other formulas, so it is taken as level with them, which narrows the chemical potentials' range or fixes them.", "At a charge of +1 the defect can capture a hole from the valence-band top, which frees 0.94 eV. The atoms then move, by 3.8 amu^½ Å in mass-weighted distance, and give 0.52 eV to phonons, so the emission peaks at 0.42 eV. Of that relaxation, 0.15 eV is the correction for the cell's size, mostly for the ions' polarisation beyond it. The motion and its forces are only those within the cell. By the forces that set off that motion, the phonons' mean energy is 38 meV, and so the Huang–Rhys factor is 13. That makes the band 0.33 eV wide at half its height in the cold, and 0.42 eV at 300 K. The two states' parabolas cross 0.08 eV up, which is the classical barrier to capture without light. Any error in HSE06's gap passes into these energies. This capture is at the level (+2/+1), 0.94 eV above the valence-band top and 0.72 eV below the conduction-band bottom. That isn't among the levels above, since the state at a charge of +2 misses being stable by 0.14 eV where it comes nearest. In that state, with one unpaired electron and 57% of the atoms' spin on two N, two Ga, one Cd and two O, one N atom nearby moves 2.1 Å, into the empty site, and then has 2 N at 1.29 to 1.32 Å. Stiff modes rule the phonons' mean energy, so the Huang–Rhys factor is a lower bound. In our tests in GaN, this method's emission peaks were 0.15 to 0.9 eV too low.", "With the Fermi level at the valence-band top, the formation energy is 7.66 eV at a charge of −1, 9.69 eV at −2 and 12.33 eV at −3. By these runs those charges are never stable, and in a larger cell the defect may not keep them."], "on_the_method": {"known_error": "This sort of defect wasn't checked systematically, but donors' levels deeper than 0.1 eV were 0.4 eV from measured ones on average, and anion vacancies' 0.6 eV; formation energies were 0.5 eV off for Schottky and Frenkel pairs, nearly all in halides, and a like calculation of neutral oxygen vacancies was 0.8 eV off."}}, "run_times": {"this_property": ["Our DFT code, r²SCAN single point (16 atoms, 48 k-points): 13 s on 4 vCPUs (Intel Xeon 6975P-C).", "Our DFT code, HSE06 single point (16 atoms, 90 k-points): 99 s on 16 vCPUs (AMD EPYC).", "Our DFT code, r²SCAN single point with band energies (16 atoms, 108 k-points, bands at 4 k-points): 3 s on one H100 GPU.", "Our DFT code, r²SCAN DFPT Γ-point phonons, permittivity and Born charges with their ground state (16 atoms, 120 k-points, 1,188-point k-mesh for the density and further k-points of its own for the field's response): 8.2 min on 16 vCPUs (AMD EPYC).", "pydefect, finite-size charge corrections, 66 runs: 1 to 4 s each on 4 vCPUs, summing to 2.3 min.", "Its runs, timed or not, include those on the perfect crystal, and any on an element, but not those behind its hull of competing phases."]}}